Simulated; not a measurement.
{"formula": "Ta7Nb2", "space_group": "P-3m1", "property": "surface energy and work function", "of": {"face": "(0 0 0 1)", "terminations": ["Nb, with Ta at 0.90 Å beneath it as cut", "Ta, with Ta at 0.99 Å and Ta at 1.86 Å beneath it as cut"]}, "method": {"name": "r²SCAN on a slab", "program": "dft", "known_error": "In our r²SCAN tests, work functions were 0.2 eV too low on average and up to 0.7 (37 faces of 16 crystals), and five elements' mean surface energies within 21% of measurement; compounds' are untested."}, "notes": ["The surface stress is rough: in our test on one face of a metal, it went from 0.8 to 1.9 N/m with the mesh and the thickness.", "The cut breaks 36.9 Ta–Nb (2.84 to 3.35 Å) and 26.3 Ta–Ta (2.86 to 3.29 Å) bonds per nm², for the two new faces together.", "The slab's two sides differ, so its energy and stress are their means, and any pair of numbers is in the order of the terminations.", "The slab is bare and stoichiometric. A learned potential (PET-OMat) chose its cut and starting positions, from which r²SCAN relaxed it, with its middle held. A reconstruction may have been missed, and no other thickness was tried.", "The values leave out spin–orbit coupling."], "structure": {"cell": {"a": 4.681, "c": 8.559}, "sites": [["Ta", "1a", 0, 0, 0], ["Ta", "2c", 0, 0, 0.3338], ["Ta", "2d", "1/3", "2/3", 0.1137], ["Ta", "2d", "1/3", "2/3", 0.4494], ["Nb", "2d", "1/3", "2/3", 0.781]], "relaxed_in": "r²SCAN", "starting_structure": "a guess, made by putting other elements into another crystal's structure, and relaxing or resizing it with learned potentials", "slab": {"atoms": 18, "thickness_A": 17.1, "surface_cell": {"a": 4.68, "b": 4.68, "gamma": 120.0}}}, "values": {"mean_surface_energy_J_per_m2": 2.75, "work_function_eV": [3.72, 3.86], "mean_tensile_surface_stress_averaged_over_directions_N_per_m": 1.2, "outer_atoms_move_out_from_slab_middle_A": [{"Nb": -0.29}, {"Ta": -0.32}]}, "ground_state": {"method": "r²SCAN", "program": "dft", "energy_above_hull_meV_per_atom": 9, "magnetic_order": "none"}, "notes_on_the_results": {"notes": ["Another cut of this face gives 2.8 J/m², as the mean of its two sides."]}, "run_times": {"this_property": ["The learned potential PET-OMat, first guess at the structure, which DFT may not use (9 atoms): 7 s on 4 vCPUs (AMD EPYC).", "The learned potential PET-OMat, screening and relaxations of candidate slabs, 3 runs (at most 112 atoms): from 30 s (1 face) to 2.2 min (15 faces) on 16 vCPUs (Intel Xeon), summing to 3.5 min.", "r²SCAN relaxation in a fixed cell, 4 runs (cell with vacuum): from 13 s (18 atoms, 64 k-points, 6 steps) to 2.0 min (36 atoms, 40 k-points, 6 steps) on 16 vCPUs, summing to 4.0 min.", "r²SCAN single point, 8 runs: from 8 s (9 atoms, 1,152 k-points) to 45 s (36 atoms, 84 k-points, cell with vacuum) on 16 vCPUs, summing to 3.5 min.", "Together these used 2.9 vCPU-hours.", "These runs were for 4 cuts of its faces together."]}}